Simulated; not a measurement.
{"formula": "BaSnO3", "space_group": "Pm-3m", "property": "the electronic and static permittivities, Born charges and optical vibrations at Γ", "method": {"name": "the dielectric response, starting from the crystal as relaxed in revPBE+D3", "program": "our DFT code", "run_in": "revPBE+D3", "as_run": ["Our DFT code calculated the response to a field and the vibrations at Γ by perturbation theory in revPBE+D3, for the relaxed crystal. The k-mesh may be coarse for the vibrations. It wasn't refined further, since a small error in their forces would change the static permittivity by under 4%."], "by_quantity": ["birefringence: revPBE+D3, of the electrons alone, at long wavelengths; in size", "refractive index: revPBE+D3, of the electrons alone, at long wavelengths"], "in_general": "Perturbation theory gives the electronic permittivity and, except in most magnets, the Born charges. Where it can't take the ground state's functional, another stands in. Harmonic vibrations give the ions' part. Against measurements, r²SCAN's electronic permittivity was typically 5% off (HSE06's 2%), at worst 31% high or 66% low, and the top frequency 3%. Across 120 crystals, r²SCAN's static permittivity was typically 4% off below 20, and 21% above. Our DFT code gives the electrons' response and force constants. A repeat uses VASP. Our own scripts take slopes where runs give only forces or Berry phases, impose symmetry and sum rules, find the modes, and apply Gonze and Lee's formulas.", "caveats": ["In our tests r²SCAN's ε∞ was 7% above measurement in GaAs, but 29% in Cu₂O, whose band edge has d states."]}, "notes": ["Our DFT code calculated the response to a field and the vibrations at Γ by perturbation theory in revPBE+D3, for the relaxed crystal. The k-mesh may be coarse for the vibrations. It wasn't refined further, since a small error in their forces would change the static permittivity by under 4%."], "caution": "Some of these results are doubtful; see the notes after them.", "structure": {"cell": {"a": 4.153}, "sites": [["Ba", "1a", 0, 0, 0], ["Sn", "1b", 0.5, 0.5, 0.5], ["O", "3c", 0, 0.5, 0.5]], "relaxed_in": "revPBE+D3", "starting_structure": "a measured one from the Crystallography Open Database"}, "values": {"electronic_permittivity": 4.98, "static_permittivity": 22.5, "refractive_index": 2.231, "birefringence": 0, "lowest_optical_vibration_at_Γ_in_cm⁻¹": 121, "highest_vibration_at_Γ_without_the_longitudinal_shift_in_cm⁻¹": 597, "highest_vibration_at_Γ_with_the_longitudinal_shift_in_cm⁻¹": 690}, "notes_on_the_results": {"notes": ["Electronic permittivity ε∞, with the ions held: 4.98. Well below the gap and above the vibrations, the mean gives a refractive index of 2.231. In revPBE+D3, whose gaps are usually too narrow, the least direct gap is only 1.22 eV, so the index and the figures that follow from it may be too large. In our tests r²SCAN's ε∞ was 7% above measurement in GaAs, but 29% in Cu₂O, whose band edge has d states.", "Born charges in e, as means over directions: Ba +2.78, Sn +4.47, O −2.42 (principal values −3.53, −1.86 and −1.86).", "Static permittivity, with the ions free and the cell held: 22.5. Of the 17.5 that the ions add to the mean, 9.33 comes from the vibration at 218 cm⁻¹ (kinetic energy 72% O and 28% Sn) and 6.90 from that at 121 cm⁻¹ (54% Ba, 28% Sn and 18% O). The polar vibrations' mean frequency, weighted by what each adds and taken over inverse squares, is 161 cm⁻¹.", "Optical vibrations at Γ, without the longitudinal shift, in cm⁻¹: 121* (×3), 200 (×3), 218* (×3), 597* (×3). Those marked * are infrared-active. The lowest one's kinetic energy is 54% Ba, 28% Sn and 18% O, and the highest one's 94% O. With the field that a long polar wave brings, the highest frequency in any direction is 690 cm⁻¹."], "on_the_method": {"caveats": ["In revPBE+D3, whose gaps are usually too narrow, the least direct gap is only 1.22 eV, so the index and the figures that follow from it may be too large."]}}, "run_times": {"this_calculation": ["Our DFT code, revPBE+D3 DFPT Γ-point phonons, permittivity and Born charges with their ground state (5 atoms, 500 k-points, 600-point k-mesh for the field's response in a reduced basis): 5.7 min on 4 vCPUs (Intel Xeon)."]}}